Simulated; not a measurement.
{"step": "Pt(MeCp)(CH3)3* + H* → Pt(MeCp)(CH3)2* + CH4*", "abbreviations": {"MeCp": "methylcyclopentadienyl, C6H7"}, "face": "Pt(111)", "about": "Part of a network of reactions for the thermal atomic layer deposition of Pt on itself. The slab was cut from the crystal at rev-vdW-DF2's lattice (a = 3.954 Å), and is 6.8 Å thick, with its lowest 50% of atoms held. In rev-vdW-DF2's tests of this slab with Cl, CO and an adatom, a finer k-mesh than the energies' moved an energy of adsorption by up to 0.02 eV (1.5%), a wider cell (where the site was the same) by 0.03 eV (1.7%), and more held layers by 0.04 eV (2.7%), where the percentages are of those energies' mean size.", "method": "Plane-wave PAW DFT in our DFT code. rev-vdW-DF2 made the structures and vibrations, from starts that learned potentials proposed, and r²SCAN+rVV10, optB88-vdW and RPBE are single points on those structures. optB88-vdW is close kin to rev-vdW-DF2, so their agreement shows little, and RPBE has no dispersion, so it binds large fragments too weakly. A star marks what is adsorbed. Each fragment is alone in its cell on a clean face, where a film that grows is crowded and rough. Energies are electronic, with no zero-point energy unless they say so. The slab is Pt100, with its lowest 50 atoms held, in a cell of 1.69 nm² by 27.5 Å, with a dipole correction. Its k-mesh is 2×2 shifted for structures and 2×2 shifted for energies, which are extrapolated from a Gaussian smearing of 0.2 eV. Each energy had a search for lower electronic states. rev-vdW-DF2's also tested for a magnet, and the other methods have spin only where it found one. Wavenumbers are with the slab held still, so by the reduced mass the stretch of a bond to one of its atoms is too low, by up to about half where that atom is much the lighter. Reactants and products are each at their lowest found, and apart, from runs that aren't among those timed here. For a metal complex that any cycle doses, a whole silane, H2, O2, O3 and N2O, that is only among the forms in which it lands from the gas. Atoms count as bonded within 1.22 times the sum of their covalent radii plus 0.1 Å, and hollows of different stacking aren't told apart.", "search": "The learned potential PET-MAD began 18 scans and 40 guesses with the bonds half made, and refined the lowest, which it also tried at 24 other places. Another learned potential climbed from 32 copies of the lowest tops. DFT tried 3 of the lowest paths, and a lower one may exist. Moves between sites and conformers are taken to be faster than the step. One calculator jumped between all these structures, which is the likely cause of any warning on its trajectory's energy.", "known_errors": ["Against 15 barriers of small molecules on Ru, Rh, Ir and NiAl, derived from measurements (three are those of functionals that match molecular beams, one of them RPBE), the mean absolute error was 0.41 eV (46% of the mean size) in rev-vdW-DF2, 0.50 (55%) in r²SCAN+rVV10, 0.35 (39%) in optB88-vdW and 0.16 (18%) in RPBE. On average rev-vdW-DF2 put the 7 from the gas 0.56 eV (77%) too low, the 5 splittings on the surface 0.29 eV (31%) too low and the 3 recombinations 0.28 eV (22%) too high. In rev-vdW-DF2, 29 differences between them of over 0.2 eV (0.87 on average) were 58% off, and 86% had the right sign. So rev-vdW-DF2 missed our pass mark (0.2 eV and 25%, with differences under 50% off and 85% right in sign). RPBE met it. Trends between faces are barely tested. No measured case had a halogen, a precursor or a large ligand, or was on Mo or a silicide.", "In all 26 whole reactions that were checked against tabulated enthalpies (of metal halides, carbonyls and RuO₄), all four methods put the way from the gaseous precursor to the film too far uphill, by a mean 1.6 to 1.9 eV a molecule (47% to 57% of the mean size). Their spread doesn't show this error, and how it's shared among the steps is unknown.", "A random 162 steps were searched again on PET-MAD alone, about three times as hard and from another seed. In rev-vdW-DF2 its top was over 0.1 eV lower (about 14% of a typical barrier) in 24, and that much higher in 11. Only 10 of the lower ones were converged saddles that lead to the products, and those were at most 0.5 eV lower.", "As a test of the program alone, VASP made r²SCAN+rVV10 single points on the same structures for 1099 steps of smaller fragments without spin. Its barriers differed from our DFT code's by a mean 0.004 eV (0.6% of their mean size), and by at most 0.03."], "outcome": "The top is a saddle that was converged on DFT's forces, with a negative curvature along its mode. DFT relaxations from its two sides gave the structures before and after it. Those could stop at 0.05 eV/Å, so either may be a shelf and no true minimum.", "top_above_the_reactants_eV": {"rev-vdW-DF2": 1.22, "r²SCAN+rVV10": 1.31, "optB88-vdW": 1.13, "RPBE": 1.39, "range": "0.26 eV, 21% of their mean size (0.18 eV without RPBE)"}, "reaction_energy_eV": {"rev-vdW-DF2": -1.97, "r²SCAN+rVV10": -2.12, "optB88-vdW": -2.01, "RPBE": -1.51, "range": "0.61 eV, 32% of their mean size (0.15 eV without RPBE)", "signs": "agree"}, "rates": {"about": "By transition-state theory, at kT/h over the highest in free energy of the top and the two sides, with no tunnelling, diffusion or count of equivalent paths. Where two fragments meet, a constant is per site, and is to be multiplied by both coverages. The adsorbate's atoms vibrate harmonically on a rigid slab, with imaginary modes and those under 50 cm⁻¹ raised to that, which understates the entropy of what is loosely bound.", "°C": [200, 300, 400], "forward": {"rev-vdW-DF2_zero_point_change_to_the_top_eV": -0.06, "rev-vdW-DF2_prefactor_over_the_top_at_300_°C_per_s": "2.4e+13", "log10_rate_constant_per_s": {"rev-vdW-DF2": [1.0, 3.2, 4.8], "r²SCAN+rVV10": [0.0, 2.4, 4.1], "optB88-vdW": [1.9, 4.0, 5.4], "RPBE": [-0.9, 1.6, 3.4], "range": [2.8, 2.4, 2.0], "range_without_RPBE": [1.9, 1.6, 1.3]}}, "backward": {"rev-vdW-DF2_zero_point_change_to_the_top_eV": -0.17, "rev-vdW-DF2_prefactor_over_the_top_at_300_°C_per_s": "9.4e+11", "log10_rate_constant_per_s": {"rev-vdW-DF2": [-20.2, -14.5, -10.6], "r²SCAN+rVV10": [-22.7, -16.6, -12.4], "optB88-vdW": [-19.7, -14.2, -10.3], "RPBE": [-17.2, -12.1, -8.5], "range": [5.5, 4.5, 3.9], "range_without_RPBE": [3.0, 2.4, 2.1]}}}, "in_rev-vdW-DF2": {"apart": {"Pt(MeCp)(CH3)3*": "C to 1 Pt (×3)", "H*": "H to 3 Pt", "Pt(MeCp)(CH3)2*": "Pt to 3 Pt; C to 1 Pt (×4)", "CH4*": "no bond to the slab"}, "along_the_path": {"before": {"eV_against_the_top_on_the_structures_mesh": -1.12, "parting_Pt1–C10_Å": 2.06, "forming_C10–H27_Å": 4.47, "bonded": "C to 1 Pt (×3); H to 1 Pt"}, "top": {"eV_against_the_top_on_the_structures_mesh": 0.0, "parting_Pt1–C10_Å": 2.38, "forming_C10–H27_Å": 1.54, "bonded": "C to 1 Pt (×3); H to 1 Pt"}, "after": {"eV_against_the_top_on_the_structures_mesh": -1.49, "parting_Pt1–C10_Å": 4.09, "forming_C10–H27_Å": 1.1, "bonded": "C to 1 Pt (×4)"}}, "at_the_top": {"bonds_to_the_slab_Å": {"C21–Pt(s)": [2.12], "C23–Pt(s)": [2.12], "C25–Pt(s)": [2.17], "H27–Pt(s)": [1.67]}, "own_bonds_Å": {"Pt1–C2": 2.02, "Pt1–C6": 2.03, "Pt1–C10": 2.38, "C14–C18": 1.49, "C18–C19": 1.38, "C19–C21": 1.46, "C21–C23": 1.51, "Pt1–C25": 2.5, "C18–C25": 1.47, "C23–C25": 1.51}, "bader_charge_e": 0.39, "bader_charges_e": {"Pt1": 0.29, "C2": -0.08, "C6": -0.07, "C10": -0.13, "C14": 0.02, "C18": -0.01, "C19": -0.03, "C21": -0.04, "C23": -0.07, "C25": -0.12}, "work_function_eV": {"clean": 5.94, "with_it": 4.63}, "d_band_centre_of_the_bonded_atoms_when_clean_eV": -2.17, "largest_move_of_a_slab_atom_Å": 0.18, "wavenumbers_cm-1": "743i 26 39 52 69 78 85 92 102 114 121 133 144 163 181 201 218 231 237 323 367 380 427 465 554 569 577 591 609 758 779 786 800 807 819 826 829 863 899 902 906 940 989 998 1016 1034 1080 1130 1181 1202 1228 1231 1272 1289 1301 1344 1350 1389 1399 1402 1409 1413 1419 1484 1510 2660 2765 2833 2919 2929 2931 2949 3003 3016 3027 3028 3031 3033 3112 3120 3168", "structure_Å": "Pt1 0.00 0.00 4.17; C2 -0.58 1.50 5.40; H3 0.31 1.79 5.99; H4 -0.91 2.33 4.76; H5 -1.39 1.20 6.08; C6 -0.47 -1.26 5.68; H7 0.02 -0.94 6.61; H8 -1.56 -1.30 5.84; H9 -0.10 -2.26 5.39; C10 -1.90 -0.67 2.90; H11 -1.49 0.07 2.21; H12 -1.52 -1.69 2.95; H13 -2.75 -0.40 3.52; C14 3.10 2.27 3.29; H15 3.02 3.05 2.51; H16 2.45 2.58 4.12; H17 4.14 2.26 3.64; C18 2.69 0.95 2.75; C19 3.45 -0.21 2.68; H20 4.49 -0.30 3.00; C21 2.67 -1.31 2.14; H22 2.84 -2.33 2.51; C23 1.24 -0.84 2.02; H24 0.54 -1.42 2.68; C25 1.36 0.66 2.19; H26 0.49 1.30 2.47; H27 -2.78 -1.15 1.74; Pt(s) 3.15 -1.35 0.08; Pt(s) 0.37 -1.28 0.15; Pt(s) 1.61 1.21 0.11; Pt(s) -2.56 -1.29 0.09"}}, "notes": ["Pt(MeCp)(CH3)3* is taken as it lands from the gas, with no full bond from its Pt to the slab. A form with one may be much lower, and may be the one in which it lands on another face.", "Whatever has over nine atoms other than H is in a wider cell than the rest. Each energy is taken against its own cell's clean slab."], "doubts": ["Some of these results are doubtful; see the notes after them."], "notes_on_the_results": {"doubts": ["Pt(MeCp)(CH3)2* has a ring that lies on the slab, and holds its Pt by only one carbon, so it's well on the way to splitting."]}, "run_times": ["a search for a fragment's poses with the learned potential PET-MAD (126 atoms): 1,282 s on 16 vCPUs (Intel Xeon).", "a search for a step's saddles with the learned potential PET-MAD (127 atoms): 3,076 s on 16 vCPUs (Intel Xeon).", "rev-vdW-DF2 search for a saddle and its ends in our DFT code, with the learned potential PET-MAD choosing the steps (127 atoms): 6,819 s on 16 vCPUs (AMD EPYC).", "rev-vdW-DF2 relaxation of a slab in our DFT code (100 atoms): 124 s on 16 vCPUs (Intel Xeon).", "rev-vdW-DF2 single point on a slab in our DFT code, with a search for lower electronic states, 3 runs (100 to 127 atoms): 143 to 1,096 s each on 16 vCPUs (AMD EPYC, Intel Xeon).", "r²SCAN+rVV10 single point on a slab in our DFT code, with a search for lower electronic states, 2 runs (100 to 127 atoms): 306 to 758 s each on 16 vCPUs (AMD EPYC, Intel Xeon).", "optB88-vdW single point on a slab in our DFT code, with a search for lower electronic states, 2 runs (100 to 127 atoms): 60 to 126 s each on 16 vCPUs (AMD EPYC).", "RPBE single point on a slab in our DFT code, with a search for lower electronic states, 2 runs (100 to 127 atoms): 179 to 337 s each on 16 vCPUs (Intel Xeon).", "searches for saddles and their ends with a learned potential, and not DFT (127 atoms): 28 s on one shared H100.", "rev-vdW-DF2 force constants of an adsorbate by finite differences in our DFT code, 5 runs (127 atoms): 1,463 to 3,900 s each on 16 vCPUs (AMD EPYC, Intel Xeon)."]}